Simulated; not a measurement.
{"formula": "Y6RuSe5", "space_group": "C2/m", "property": "magnetic moments under pressure", "method": {"name": "r²SCAN, from cells of slightly less and more volume with the shape and atoms relaxed, at 0 K", "program": "dft", "known_error": "In our tests of r²SCAN on three strongly magnetic metals, the net moment's fall with pressure was within 12% of the measured one in two of them, but three times too small in YFe₂, and in 29 crystals whose d ln m/d ln V was 1 or more, another meta-GGA found no magnetic order in half, and typically differed by a factor of two in the rest."}, "caution": "The crystal's structure or ground state is in some doubt; see the notes after the results.", "values": {"log_moment_slope_with_log_volume": 1.57, "hydrostatic_bulk_modulus_GPa": 64.3}, "structure": {"cell": {"a": 7.153, "b": 12.382, "c": 7.125, "beta": 109.56}, "sites": [["Y", "4i", 0.2281, 0, 0.766], ["Y", "8j", 0.2303, 0.1543, 0.2316], ["Ru", "2a", 0, 0, 0], ["Se", "2d", 0, 0.5, 0.5], ["Se", "4g", 0, 0.3348, 0], ["Se", "4h", 0, 0.1754, 0.5]], "relaxed_in": "r²SCAN", "starting_structure": "a calculated one from the Alexandria database"}, "ground_state": {"method": "r²SCAN", "program": "dft", "energy_above_hull_meV_per_atom": 0, "magnetic_order": "antiferromagnetic", "kind_of_order_is_decided_in_this_method": false}, "notes_on_the_results": {"notes": ["With 2% less and more volume (steps of 0.02 in ln V), and the shape and atoms relaxed, in the same magnetic order, the pressure changes by +1.34 and −1.23 GPa, which is a bulk modulus of 64.3 GPa. Each 1% of volume changes a by 0.33%, b by 0.35% and c by 0.34%, and the angles too.", "The integral of the spin density's size, which is 0.16 μB per atom, changes by −3.62% when squeezed and by +2.67% when stretched, so d ln m/d ln V is 1.57.", "The remaining notes are on the crystal's structure and ground state.", "The magnetic order is undecided, since the lowest states are too close to rank with confidence. DFT often gives a metal weak moments that the real one lacks, so this one's may not be real.", "In its magnetic order, a distortion strains the crystal by up to 0.2%, which is averaged out in the structure that is given."]}, "run_times": {"this_property": ["r²SCAN relaxation in a fixed cell, 9 runs (24 atoms, 168 k-points, spin-polarised): from 2.6 min (1 step) to 8.6 min (4 steps) on 16 vCPUs (Intel Xeon), summing to 58 min."]}}